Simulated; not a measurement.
{"formula": "MnCu7", "space_group": "Fm-3m", "property": "magnetic moments under pressure", "method": {"name": "r²SCAN, from cells of slightly less and more volume with the shape and atoms relaxed, at 0 K", "program": "dft", "known_error": "In our tests of r²SCAN on three strongly magnetic metals, the net moment's fall with pressure was within 12% of the measured one in two of them, but three times too small in YFe₂, and in 29 crystals whose d ln m/d ln V was 1 or more, another meta-GGA found no magnetic order in half, and typically differed by a factor of two in the rest."}, "notes": ["The remaining notes are on the crystal's structure and ground state.", "r²SCAN can give a metal moments that are too large, or that the real one lacks, and can choose the wrong order."], "caution": "The crystal's structure or ground state is in some doubt; see the notes after the results.", "structure": {"cell": {"a": 7.248}, "sites": [["Mn", "4a", 0, 0, 0], ["Cu", "4b", 0.5, 0.5, 0.5], ["Cu", "24d", 0, 0.25, 0.25]], "relaxed_in": "r²SCAN", "starting_structure": "an ordered model of a disordered alloy, made by putting other elements into a structure from the Materials Project or the Crystallography Open Database and relaxing it with the learned potential PET-OMat"}, "values": {"log_moment_slope_with_log_volume": 0.37, "hydrostatic_bulk_modulus_GPa": 148}, "ground_state": {"method": "r²SCAN", "program": "dft", "energy_above_hull_meV_per_atom": 37, "magnetic_order": "antiferromagnetic"}, "notes_on_the_results": {"notes": ["With 2% less and more volume (steps of 0.02 in ln V), and the shape and atoms relaxed, in the same magnetic order, the pressure changes by +3.12 and −2.82 GPa, which is a bulk modulus of 148 GPa.", "The integral of the spin density's size, which is 0.57 μB per atom, changes by −0.75% when squeezed and by +0.73% when stretched, so d ln m/d ln V is 0.37.", "The remaining notes are on the crystal's structure and ground state.", "In its magnetic order, a distortion strains the crystal by up to 0.5%, which is averaged out in the structure that is given."]}, "run_times": {"this_property": ["r²SCAN relaxation in a fixed cell, 7 runs (16 atoms, 490 k-points, spin-polarised, 1 step): 19 to 27 s each on 16 vCPUs (AMD EPYC), summing to 2.8 min."]}}